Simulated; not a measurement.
{"formula": "Li3SmSb2", "space_group": "P-3m1", "property": "orbital make-up of the electronic states", "method": {"name": "r²SCAN, with Löwdin's projections of the states", "program": "our DFT code", "known_error": "In our tests on 61 crystals, our DFT code and VASP agreed within 0.05 eV on a centre and 1 point on a share nine times in ten, but another choice of orbitals often changes a share by 10 to 60% of itself, and typically moves a centre by 0.1 eV, or by 0.3 for an early metal's d and 0.7 for a metal's p."}, "notes": ["Our DFT code projects the states on free atoms' orbitals, made orthogonal by Löwdin's method, and our own script averages over energy, so counts and shares are approximate.", "A shell's centre is the mean energy of the middle 80% of its filled states, over all its element's atoms, and its marks are the means around their 10% and 90% points. Its count includes its share of the bonds, so a formally empty shell has one too.", "Energies are from the Fermi level, and states are counted down to −17 eV. A shell may have gaps between its marks, so its centre is a mean and needn't be a level. Weight in a distant band can pull a mark far out, and the centre too.", "Densities of states are of both spins, and are converged to about 5%, except beside narrow peaks and in dips. Those at the Fermi level are averaged over about 0.1 eV, so beside a steep edge they take in its tail.", "The rest of the states lies in shells that aren't named, such as most elements' outer s, or in no orbital, as between the atoms. Most metals' empty p shells aren't projected on, so their neighbours' counts and shares take in part of that weight.", "The d shell of Sm is wide enough to take in part of the neighbours' states, so its weight in the filled states and at the Fermi level can be too high.", "These states are calculated without spin–orbit coupling, which would split Sb 5p.", "The remaining notes are on the crystal's structure and ground state.", "Sm is calculated as trivalent, with its 4f electrons held in the core, so their moment and levels are left out. Its PAW file is pslibrary's, regenerated with an added f projector that was set by agreement with VASP.", "The ground state's values with spin–orbit coupling are our DFT code's without it, plus the changes that VASP finds in r²SCAN, since our DFT code can't add it with our PAW files that hold 4f electrons in the core."], "caution": "The crystal's structure or ground state is in some doubt; see the notes after the results.", "values": {"filled_shells": {"Sm 5d": {"electrons_per_atom": 2.0, "centre_eV": null, "lower_mark_eV": null, "upper_mark_eV": -1.4}, "Sb 5s": {"electrons_per_atom": 1.6, "centre_eV": -9.36, "lower_mark_eV": -9.8, "upper_mark_eV": -8.2}, "Sb 5p": {"electrons_per_atom": 4.4, "centre_eV": -2.5, "lower_mark_eV": -3.8, "upper_mark_eV": -1.3}}, "states_at_the_fermi_level_per_eV_per_atom": 0.016, "mean_states_per_eV_per_atom_in_ranges_from_the_fermi_level": {"−1.5 to 0 eV": 0.18, "−0.3 to 0 eV": 0.012, "0 to 0.3 eV": 0.056, "0 to 1.5 eV": 0.24}, "shares_at_the_fermi_level_percent": {"Sm 5d": 66, "Sb 5p": 22, "the rest": 12}, "states_at_the_fermi_level_per_eV_per_atom_of_its_element": {"Sm 5d": 0.063, "Sb 5s": 0.0, "Sb 5p": 0.011}}, "structure": {"cell": {"a": 4.567, "c": 7.279}, "sites": [["Li", "1a", 0, 0, 0], ["Li", "2d", "1/3", "2/3", 0.1463], ["Sm", "1b", 0, 0, 0.5], ["Sb", "2d", "1/3", "2/3", 0.7526]], "relaxed_in": "r²SCAN", "starting_structure": "a calculated one from the Materials Project"}, "ground_state": {"method": "r²SCAN", "program": "our DFT code", "energy_above_hull_meV_per_atom": 0, "magnetic_order_without_4f_moments": "none"}, "notes_on_the_results": {"notes": ["Part of Sm 5d lies far down, among the s bands, which pull its lower mark down to −7.4 eV, and can pull its centre too, which comes out at −2.73 eV, so neither is given as a value.", "Within 1.5 eV of the Fermi level the density of states, per eV and atom and averaged over about 0.1 eV, is highest (0.53) at the lower end of that range. Within 1.5 eV of the Fermi level it is lowest (0.007) at −0.05 eV.", "The remaining notes are on the crystal's structure and ground state.", "The ground state's bands, in r²SCAN, touch or overlap only slightly, and that functional can close a real gap."]}, "run_times": {"this_property": ["Our DFT code, r²SCAN single point with density of states (6 atoms, 405 k-points, 2,601-point k-mesh for the density of states): 6 s on 16 vCPUs (AMD EPYC)."]}}